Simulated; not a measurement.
{"material": "amorphous SiO₂/largely crystalline HfO₂ with an oxide layer of 75% Sr and 25% Y", "family": "dipole layers between amorphous silica and largely crystalline hafnia", "design": {"dopant": "Y", "codopant": "Sr", "share": 75}, "added_cations_1e14_per_cm2": {"Sr": 5.44, "Y": 1.81}, "method": "Learned potentials made this structure. NEP89 quenched the two films, and PET-MAD relaxed them, and then, with every mass set to 25 u, melted the middle of the stack at 5000 K, held it at 3200 K for 4.5 ps, cooled it to 1400 K in 9 ps and then to 100 K, and relaxed it. r²SCAN at 500 eV (PAW, Γ point, dipole correction) then relaxed it for up to 12 steps, towards 0.12 eV/Å. Atoms tagged 0 stayed where the potentials put them, and those tagged 2 moved as one body. The undoped stacks' and crystalline oxides' values were calculated beforehand in the DFT code, with the same PAW files. A threshold shift is the vacuum step of a blank, which is the same stack with a layer of HfO₂, less this stack's.", "check_against_measurements": "This method missed its check: for six elements, differences between mean shifts were 0.32 V off, where 0.25 was allowed and predicting no change gives 0.44. That supports a large change's direction, and not its size. The other quantities are unchecked. Measured with Sr alone, in other stacks: the most negative of five caps of unknown dose (Kirsch et al., Applied Physics Letters, 2008), whose shifts were 0.25 to 0.6 V in size (Sivasubramani et al., VLSI Symposium 2007). Measured with Y alone, in other stacks: −0.14 V for 0.1 nm of its oxide, and −0.22 V for 0.7 nm (Zheng et al., IEEE Transactions on Electron Devices, 2022).", "limits": "There is no silicon channel, gate metal or fixed charge, and the layer was put at the interface by hand. The potentials have no explicit long-range electrostatics. PET-MAD's energies favour large dipoles more than r²SCAN's do, so it probably exaggerates differences between layers. The slab's free faces can set its gap. The melt's height is fixed by an assumed volume for each oxide, which the added thickness mostly repeats.", "note": "This is one small glass. Its step scatters from glass to glass by 0.6 to 1.2 V, depending on the layer, so only the mean of many is a prediction. A state's shares are as the DFT code divides it among the atoms, and another division would give other shares.", "zero_of_the_shifts": "The blank only adds HfO₂ to HfO₂, which should shift nothing, yet its vacuum step lies 0.26 ± 0.05 V from that of the stack with no layer, for an unknown cause. So the zero of these shifts is unsure by about that much, and those from the blank were mostly more negative than the measured ones.", "threshold_shift_of_all_cells_V": {"mean": -1.021, "standard_error": 0.069, "cells": 126, "mean_from_the_stack_with_no_layer": -0.76}, "r2SCAN": {"vacuum_step_hafnia_less_silica_eV": -1.677, "slab_gap_eV": 3.478, "highest_filled_state_shares": {"O": 0.94, "Si": 0.04, "Hf": 0.0, "Sr": 0.01, "Y": 0.0}, "lowest_empty_state_shares": {"O": 0.4, "Si": 0.0, "Hf": 0.6, "Sr": 0.0, "Y": 0.0}, "threshold_shift_V": 0.092, "largest_force_left_eV_per_angstrom": 0.081, "dopants": {"Sr": {"effective_coordination_number": 5.37, "oxygen_bond_angstrom": 2.548, "share_of_its_oxygens_on_Si": 0.61, "share_of_its_oxygens_on_Hf": 0.5}, "Y": {"effective_coordination_number": 4.63, "oxygen_bond_angstrom": 2.197, "share_of_its_oxygens_on_Si": 0.8, "share_of_its_oxygens_on_Hf": 0.3}}, "Si_O_Si_bridges": 39, "oxygens_on_one_Si": 17, "O_O_bonds": 0}, "structure_from_the_learned_potentials": {"cell_angstrom": [10.5, 10.5, 29.0], "elements": "O O Si O O O O Si O O O Si O O O Si O Si Si O O O O O O O Si O Si Si O O O Si O O Si O Si O Si O O O O Si O O Si O Si O O O O Si O O Si O O Si Si O O Si Si O Si Si O O O Hf O Hf O Hf Hf Hf Hf Hf O O O O O Hf O O O O O O O Hf O Hf O Hf O Hf O O Hf O Hf O Hf O O O Hf O O O O Hf O O O O O Hf O Hf Hf O O O Hf O Hf O O O O Hf O Hf O O O O Sr O Sr O Y O O Sr O O Y Sr Sr O O O Sr", "tags": "01110110011110011111010011011001010100000110011000001100011110110000110111122212122222121112121122212221112212111122212212121121121111112222212111111111111111111", "positions_angstrom": [[8.967, 6.445, 8.202], [2.066, 2.825, 12.876], [0.265, 6.169, 17.144], [4.834, 6.842, 9.754], [9.405, 0.626, 8.088], [7.705, 9.06, 12.47], [9.194, 4.976, 10.336], [9.169, 3.607, 6.333], [5.308, 5.463, 5.374], [8.912, 6.045, 12.922], [1.182, 2.67, 15.625], [7.297, 9.052, 10.988], [2.702, 6.602, 14.129], [7.286, 8.563, 7.966], [1.901, 3.538, 7.615], [1.836, 3.984, 11.839], [7.835, 10.292, 10.088], [2.067, 4.358, 8.977], [9.424, 10.353, 9.521], [2.965, 8.013, 11.541], [4.008, 9.13, 7.455], [3.667, 4.664, 9.107], [6.119, 5.39, 7.807], [0.86, 5.498, 8.875], [3.129, 9.972, 10.055], [10.088, 1.618, 13.444], [3.455, 10.267, 8.45], [0.456, 4.804, 12.25], [3.801, 5.871, 13.179], [6.698, 5.622, 6.255], [3.082, 10.198, 5.293], [10.472, 0.334, 10.566], [2.336, 0.606, 7.626], [0.799, 1.485, 14.546], [7.866, 4.524, 5.908], [1.602, 5.402, 17.656], [9.377, 0.523, 6.461], [7.292, 7.122, 5.899], [1.704, 3.716, 6.012], [3.676, 7.601, 5.159], [1.979, 0.696, 6.031], [3.026, 5.098, 11.954], [5.486, 9.095, 10.775], [3.804, 6.419, 7.339], [4.608, 0.813, 8.973], [5.822, 0.633, 13.391], [5.598, 9.697, 14.086], [8.884, 2.026, 6.009], [8.414, 7.812, 8.876], [9.402, 3.874, 7.918], [4.685, 5.792, 8.53], [0.396, 0.261, 5.884], [5.164, 1.618, 14.507], [7.356, 1.178, 13.124], [2.661, 4.949, 5.449], [9.754, 5.168, 8.823], [0.123, 4.007, 5.651], [9.418, 5.777, 18.037], [8.545, 2.26, 13.477], [8.578, 3.434, 12.345], [7.627, 7.614, 10.279], [7.172, 8.71, 6.332], [9.297, 4.825, 11.946], [4.971, 0.83, 11.882], [8.358, 9.813, 5.963], [4.127, 9.036, 5.838], [3.829, 6.07, 5.756], [2.122, 2.226, 5.456], [4.417, 7.622, 11.118], [4.644, 0.087, 10.497], [5.762, 9.239, 5.666], [9.696, 8.762, 9.103], [5.01, 6.804, 12.441], [8.933, 2.982, 19.642], [3.647, 3.51, 16.57], [3.804, 9.366, 22.306], [0.302, 5.484, 23.786], [2.051, 1.529, 23.409], [7.156, 8.091, 17.754], [7.299, 4.122, 22.316], [5.343, 5.77, 19.752], [2.052, 6.781, 23.414], [9.042, 5.532, 21.834], [7.304, 7.929, 23.841], [9.04, 0.281, 21.823], [0.302, 7.927, 23.837], [3.459, 9.526, 20.037], [0.301, 4.118, 22.311], [7.014, 6.82, 19.414], [6.456, 6.784, 16.474], [9.304, 2.985, 17.693], [5.554, 8.251, 22.025], [3.768, 4.256, 20.171], [2.05, 5.531, 21.831], [0.524, 9.568, 20.208], [2.289, 8.332, 18.853], [7.299, 2.676, 23.839], [7.301, 9.368, 22.306], [9.048, 3.005, 22.022], [9.226, 6.541, 19.852], [9.051, 8.251, 22.022], [0.3, 9.366, 22.308], [7.296, 0.234, 23.78], [0.083, 4.319, 20.206], [10.104, 9.182, 16.175], [0.13, 8.613, 14.368], [9.047, 1.531, 23.408], [5.55, 3.005, 22.025], [2.103, 0.857, 19.818], [5.553, 5.533, 21.832], [2.022, 2.719, 18.669], [8.99, 8.295, 18.857], [0.447, 1.786, 17.433], [5.448, 4.643, 18.19], [3.803, 0.232, 23.779], [2.053, 3.002, 22.02], [0.302, 2.675, 23.832], [9.161, 10.247, 19.652], [5.549, 0.282, 21.821], [3.802, 7.926, 23.837], [7.651, 1.423, 19.555], [2.052, 8.252, 22.022], [7.506, 4.293, 20.212], [5.553, 6.78, 23.419], [5.946, 9.633, 17.9], [4.191, 3.016, 18.346], [5.549, 1.527, 23.409], [5.554, 1.655, 17.841], [4.033, 1.512, 19.865], [0.293, 0.234, 23.779], [5.785, 0.415, 19.515], [9.454, 0.179, 17.732], [1.904, 5.115, 19.641], [7.246, 9.56, 20.252], [4.556, 4.834, 14.154], [10.478, 1.552, 19.696], [7.298, 5.485, 23.796], [9.05, 6.782, 23.418], [3.798, 2.674, 23.838], [3.802, 4.118, 22.313], [2.048, 0.279, 21.826], [3.296, 8.251, 17.237], [3.801, 5.484, 23.788], [3.512, 6.667, 19.415], [7.931, 4.678, 16.341], [8.224, 2.791, 14.957], [7.008, 7.628, 14.051], [1.794, 0.099, 17.98], [3.465, 2.908, 14.556], [10.496, 0.601, 15.702], [2.157, 0.65, 14.237], [1.44, 9.941, 12.074], [10.254, 5.803, 15.667], [0.624, 7.777, 17.236], [0.485, 6.591, 13.82], [3.904, 10.111, 15.923], [3.962, 6.009, 16.403], [8.177, 8.873, 16.106], [0.762, 6.857, 19.782], [1.725, 3.493, 10.301], [7.415, 0.98, 16.381]]}, "structure_after_r2SCAN": {"cell_angstrom": [10.5, 10.5, 29.0], "elements": "O O Si O O O O Si O O O Si O O O Si O Si Si O O O O O O O Si O Si Si O O O Si O O Si O Si O Si O O O O Si O O Si O Si O O O O Si O O Si O O Si Si O O Si Si O Si Si O O O Hf O Hf O Hf Hf Hf Hf Hf O O O O O Hf O O O O O O O Hf O Hf O Hf O Hf O O Hf O Hf O Hf O O O Hf O O O O Hf O O O O O Hf O Hf Hf O O O Hf O Hf O O O O Hf O Hf O O O O Sr O Sr O Y O O Sr O O Y Sr Sr O O O Sr", "tags": "01110110011110011111010011011001010100000110011000001100011110110000110111122212122222121112121122212221112212111122212212121121121111112222212111111111111111111", "positions_angstrom": [[8.967, 6.445, 8.202], [2.114, 2.702, 12.781], [0.237, 5.913, 17.036], [4.856, 6.841, 9.744], [9.405, 0.626, 8.088], [7.743, 8.996, 12.474], [9.181, 4.921, 10.318], [9.169, 3.607, 6.333], [5.308, 5.463, 5.374], [8.937, 6.007, 12.848], [1.194, 2.46, 15.552], [7.308, 9.018, 10.999], [2.753, 6.567, 14.131], [7.286, 8.563, 7.966], [1.901, 3.538, 7.615], [1.811, 3.884, 11.798], [7.811, 10.274, 10.098], [2.064, 4.356, 8.97], [9.398, 10.367, 9.522], [2.991, 7.975, 11.546], [4.008, 9.13, 7.455], [3.66, 4.674, 9.116], [6.119, 5.39, 7.807], [0.86, 5.498, 8.875], [3.142, 9.922, 10.039], [10.029, 1.582, 13.391], [3.455, 10.267, 8.45], [0.406, 4.623, 12.251], [3.78, 5.776, 13.142], [6.698, 5.622, 6.255], [3.082, 10.198, 5.293], [10.43, 0.387, 10.562], [2.336, 0.606, 7.626], [0.728, 1.314, 14.469], [7.866, 4.524, 5.908], [1.573, 5.138, 17.548], [9.377, 0.523, 6.461], [7.292, 7.122, 5.899], [1.704, 3.716, 6.012], [3.676, 7.601, 5.159], [1.979, 0.696, 6.031], [2.92, 5.083, 11.932], [5.498, 9.058, 10.792], [3.804, 6.419, 7.339], [4.608, 0.813, 8.973], [5.801, 0.489, 13.349], [5.598, 9.519, 13.98], [8.884, 2.026, 6.009], [8.414, 7.812, 8.876], [9.402, 3.874, 7.918], [4.685, 5.792, 8.53], [0.396, 0.261, 5.884], [5.128, 1.393, 14.521], [7.322, 1.078, 13.122], [2.661, 4.949, 5.449], [9.754, 5.168, 8.823], [0.123, 4.007, 5.651], [9.405, 5.515, 17.944], [8.485, 2.203, 13.459], [8.474, 3.389, 12.338], [7.629, 7.59, 10.273], [7.172, 8.71, 6.332], [9.267, 4.738, 11.921], [4.959, 0.778, 11.872], [8.358, 9.813, 5.963], [4.127, 9.036, 5.838], [3.829, 6.07, 5.756], [2.122, 2.226, 5.456], [4.438, 7.577, 11.121], [4.654, 0.043, 10.48], [5.762, 9.239, 5.666], [9.687, 8.77, 9.129], [5.006, 6.693, 12.413], [8.966, 2.712, 19.568], [3.684, 3.248, 16.503], [3.823, 9.064, 22.183], [0.322, 5.183, 23.663], [2.07, 1.228, 23.286], [7.134, 7.901, 17.686], [7.319, 3.82, 22.193], [5.357, 5.515, 19.65], [2.072, 6.48, 23.291], [9.062, 5.231, 21.711], [7.324, 7.628, 23.718], [9.059, -0.02, 21.7], [0.321, 7.626, 23.714], [3.41, 9.211, 19.943], [0.321, 3.817, 22.188], [7.014, 6.563, 19.31], [6.38, 6.616, 16.431], [9.32, 2.752, 17.637], [5.574, 7.95, 21.902], [3.832, 3.947, 20.054], [2.07, 5.23, 21.708], [0.559, 9.261, 20.072], [2.265, 7.981, 18.81], [7.319, 2.375, 23.716], [7.321, 9.066, 22.183], [9.068, 2.704, 21.899], [9.232, 6.301, 19.747], [9.07, 7.95, 21.899], [0.32, 9.065, 22.185], [7.316, -0.067, 23.657], [0.111, 3.994, 20.11], [10.11, 8.987, 16.164], [0.176, 8.463, 14.357], [9.067, 1.23, 23.285], [5.57, 2.704, 21.902], [2.115, 0.556, 19.679], [5.573, 5.232, 21.71], [2.041, 2.515, 18.616], [9.01, 8.04, 18.746], [0.439, 1.568, 17.34], [5.473, 4.432, 18.061], [3.823, -0.07, 23.656], [2.073, 2.701, 21.896], [0.322, 2.374, 23.709], [9.188, 9.979, 19.545], [5.568, -0.019, 21.698], [3.822, 7.625, 23.714], [7.742, 1.131, 19.589], [2.072, 7.951, 21.899], [7.504, 4.006, 20.084], [5.573, 6.479, 23.296], [5.955, 9.479, 17.756], [4.274, 2.76, 18.252], [5.569, 1.226, 23.286], [5.823, 1.588, 17.848], [4.061, 1.175, 19.656], [0.313, -0.067, 23.656], [5.878, 0.206, 19.396], [9.412, -0.046, 17.635], [1.916, 4.736, 19.503], [7.253, 9.251, 20.107], [4.484, 4.662, 14.07], [10.519, 1.262, 19.589], [7.318, 5.184, 23.673], [9.07, 6.481, 23.295], [3.818, 2.373, 23.716], [3.821, 3.817, 22.19], [2.068, -0.022, 21.703], [3.248, 7.973, 17.17], [3.821, 5.183, 23.665], [3.503, 6.345, 19.322], [7.68, 4.38, 16.523], [8.141, 2.69, 14.942], [7.092, 7.426, 13.994], [1.751, -0.112, 17.814], [3.449, 2.702, 14.485], [10.414, 0.422, 15.598], [2.057, 0.461, 14.094], [1.364, 9.808, 11.974], [10.26, 5.589, 15.546], [0.605, 7.517, 17.17], [0.516, 6.461, 13.77], [3.687, 9.677, 15.617], [3.944, 5.777, 16.346], [8.199, 8.601, 16.038], [0.754, 6.524, 19.69], [1.708, 3.444, 10.251], [7.318, 0.69, 16.14]]}, "run_times": ["melt and quench of 2 cells with the learned potential PET-MAD, 64 runs (161 atoms): 2,506 to 7,075 s each on 4 vCPUs (AMD EPYC, Intel Xeon).", "r²SCAN relaxation, 128 runs (161 atoms): 135 to 1,122 s each on 16 vCPUs (AMD EPYC, Intel Xeon).", "HSE06 single point, 4 runs (161 atoms): 545 to 1,214 s each on 16 vCPUs (AMD EPYC, Intel Xeon)."]}